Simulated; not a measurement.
{"formula": "GdOsB2", "space_group": "Pnma", "property": "relaxed structure and formation energy", "method": {"name": "r²SCAN", "program": "dft", "known_error": "On alloys and other crystals with few anions or none in our tests, it missed measured formation enthalpies by 0.05 eV per atom and volumes by 1.5% on average."}, "notes": ["A learned potential took the relaxation's first steps, and DFT finished it. No distortion of lower symmetry was looked for, except any that an order of spins or orbitals brings, so the crystal may be unstable against one.", "The values with spin–orbit coupling rest on a further run, with no atom moved and the spins started along c. All the others leave it out.", "The hull is built from a list of measured and predicted phases of these elements, in the same method. Most of those were relaxed by a learned potential and then loosely by DFT, which in a few left the potential's cell as it was.", "In our tests the cohesive energies of 22 transition metals missed by 0.4 eV per atom on average, and a compound carries its elements' errors in proportion.", "The states at the Fermi level are averaged over about 0.1 eV.", "The formation energy is relative to ferromagnetic hcp Gd, hcp Os and α-rhombohedral B.", "Our list of phases has no other structure of this formula, so none was compared.", "r²SCAN can choose the wrong magnetic order in a metal."], "values": {"formation_energy_eV_per_atom": -0.553, "energy_above_hull_meV_per_atom": 0, "cohesive_energy_eV_per_atom": 6.68, "band_gap_eV": 0.0, "states_at_fermi_level_per_eV_per_atom": 0.4, "unenhanced_sommerfeld_coefficient_mJ_per_K2_per_mol_of_atoms": 0.94, "density_g_per_cm3": 12.13, "volume_Å3_per_atom": 12.63, "magnetic_order": "ferromagnetic", "kind_of_order_is_decided_in_this_method": true, "net_moment_μB_per_formula_unit": 6.89, "formation_energy_with_spin_orbit_eV_per_atom": -0.555, "band_gap_with_spin_orbit_eV": 0.0, "states_at_fermi_level_with_spin_orbit_per_eV_per_atom": 0.34, "dimensions_of_bonding": 3, "is_polar": false, "nearest_neighbours_Å": {"B–B": 1.78, "Os–B": 2.24, "Gd–B": 2.64}, "neighbours": {"Gd": "8 B at 2.64 to 2.95 Å, 7 Os at 2.95 to 3.48 Å and 4 Gd (2 at 3.16 and 2 at 3.39 Å)", "Os": "6 B (2 at 2.24, 2 at 2.27 and 2 at 2.30 Å), 7 Gd at 2.95 to 3.48 Å and 2 Os at 3.08 Å", "B": "2 B at 1.78 and 1.89 Å (118° apart), 3 Os (1 at 2.24, 1 at 2.27 and 1 at 2.30 Å) and 4 Gd at 2.64 to 2.95 Å"}, "lowest_mixture_of_other_formulas": [{"formula": "Gd2OsB6", "space_group": "Pbam", "share_of_atoms": 0.489, "formation_energy_eV_per_atom": -0.642, "structure_is_from": "the Materials Project"}, {"formula": "GdOs2B2", "space_group": "Fddd", "share_of_atoms": 0.435, "formation_energy_eV_per_atom": -0.514, "structure_is_from": "the Materials Project"}, {"formula": "Gd5Os2", "space_group": "C2/c", "share_of_atoms": 0.076, "formation_energy_eV_per_atom": -0.19, "structure_is_by_analogy": true}], "energy_above_that_mixture_meV_per_atom": -1}, "structure": {"cell": {"a": 5.91, "b": 5.335, "c": 6.409}, "sites": [["Gd", "4c", 0.009, 0.25, 0.163], ["Os", "4c", 0.1786, 0.25, 0.6827], ["B", "8d", 0.1337, 0.583, 0.4591]], "relaxed_in": "r²SCAN", "before_relaxation": {"source": "a calculated one from the Materials Project", "space_group": "Pnma", "cell": {"a": 5.922, "b": 5.338, "c": 6.408}, "sites": [["Gd", "4c", 0.01, 0.25, 0.1628], ["Os", "4c", 0.1777, 0.25, 0.6838], ["B", "8d", 0.1335, 0.5823, 0.4596]]}}, "notes_on_the_results": {"notes": ["The relaxed crystal is itself among the listed phases, one from the Materials Project, and the Materials Project or the COD lists a sample in its space group."]}, "run_times": {"relaxation_and_ground_state": ["r²SCAN single point (16 atoms, 48 k-points, spin-polarised): 38 s on 4 vCPUs (AMD EPYC).", "r²SCAN single point, 19 runs (spin-polarised): from 19 s (16 atoms, 240 k-points, light settings) to 2.2 min (32 atoms, 224 k-points) on 16 vCPUs, summing to 20 min.", "r²SCAN relaxation (16 atoms, 200 k-points, spin-polarised, 8 steps): 2.8 min on 16 vCPUs (AMD EPYC).", "r²SCAN single point with band energies (16 atoms, 448 k-points, bands at 210 k-points, spin-polarised): 2.1 min on 16 vCPUs (AMD EPYC).", "r²SCAN single point with density of states (16 atoms, 108 k-points, 864-point k-mesh for the density of states, spin-polarised): 39 s on 16 vCPUs (Intel Xeon).", "r²SCAN+SOC single point with density of states (16 atoms, 108 k-points, 864-point k-mesh for the density of states): 3.8 min on 16 vCPUs (AMD EPYC).", "Together these used 7.8 vCPU-hours."]}}